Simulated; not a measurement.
{"formula": "UCo2Si2", "space_group": "I4/mmm", "property": "plasma frequency and Fermi velocity", "method": {"name": "r²SCAN", "program": "The DFT code and BoltzTraP2 26.3.1", "known_error": "In our tests on 28 metals, its plasma frequencies missed the measured ones by 13% in the median and were mostly too high, most of all in the magnets Fe and FeSn, at 1.7 and 2.6 times the measured."}, "notes": ["BoltzTraP2 interpolated the bands from 264 irreducible k-points. The sums over the Fermi surface are at 300 K, without spin–orbit coupling. The plasma frequency is Drude's, unscreened. All electrons are taken to have one mean free path λ, which isn't calculated. Correlations that make electrons heavier are left out.", "In reality an actinide's 5f bands are much changed by spin–orbit coupling and by correlation, which are left out, so these figures are only a rough guide wherever those bands reach the Fermi level.", "These are the figures of the magnetic order that is given, and can change much with that order.", "The remaining notes are on the crystal's structure and ground state.", "A partly filled 5f shell has several states in r²SCAN, and a calculation can end in one that is up to 0.1 eV per atom above the lowest, with another gap and another ranking of the magnetic orders. In our tests, r²SCAN's volumes for metals with moments on uranium ran from 4% too small to 7% too large.", "DFT can miss strong correlation in the 5f bands of uranium, so the real states at the Fermi level may be quite different.", "r²SCAN can give a metal moments that are too large, or that the real one lacks, and can choose the wrong order."], "caution": "The crystal's structure or ground state is in some doubt; see the notes after the results.", "values": {"plasma_frequency_eV": 3.88, "rms_fermi_velocity_1e5_m_per_s": 3.93, "resistivity_times_mean_free_path_1e-16_ohm_m2": 15.4, "lowest_plasma_frequency_eV": 3.67, "highest_plasma_frequency_eV": 4.27, "resistivity_times_mean_free_path_along_best_axis_1e-16_ohm_m2": 14.2, "resistivity_times_mean_free_path_along_worst_axis_1e-16_ohm_m2": 16.1, "spin_polarisation_of_current_percent": -71}, "structure": {"cell": {"a": 4.002, "c": 9.23}, "sites": [["U", "2a", 0, 0, 0], ["Co", "4d", 0, 0.5, 0.25], ["Si", "4e", 0, 0, 0.3697]], "relaxed_in": "r²SCAN", "starting_structure": "a calculated one from the Materials Project"}, "ground_state": {"method": "r²SCAN", "program": "dft", "energy_above_hull_meV_per_atom": 0, "magnetic_order": "ferrimagnetic"}, "notes_on_the_results": {"notes": ["The plasma frequency is 3.67 eV in the ab plane and 4.27 along c, with a root mean square of 3.88.", "The resistivity times λ is 16.1 × 10⁻¹⁶ Ω m² in the ab plane and 14.2 along c, with a harmonic mean of 15.4.", "The mean plasma frequency is 1.48 eV for the majority spin and 3.58 eV for the minority spin, which add in squares. In these sums the two spins have 0.31 and 0.24 states per eV and atom, with root-mean-square velocities of 1.99 and 5.54 × 10⁵ m/s. With one relaxation time, the current's spin polarisation is 71%, in favour of the minority spin.", "The remaining notes are on the crystal's structure and ground state.", "One compound that might be among its lowest competing phases, U₆Co₃₀Si₁₉ (from the Materials Project, space group P6_3/m, with 110 atoms in its primitive cell), went uncalculated, so the energy above the hull may be too low.", "Learned potentials relaxed some other structures of this formula and put them higher, and DFT didn't calculate them, so one may still be lower.", "The ground state's moments on uranium are the spins alone, without the orbital moments that spin–orbit coupling brings. The real moments on uranium, and their order, may be quite different, and in many such metals they vanish."]}, "run_times": {"this_property": ["r²SCAN single point with band energies (5 atoms, 1,152 k-points, bands at 100 k-points, spin-polarised): 45 s on 4 vCPUs (AMD EPYC).", "r²SCAN single point with band energies, 2 runs (5 atoms, 1,152 k-points, spin-polarised): 18 s (bands at 320 k-points) and 27 s (bands at 264 k-points) on 16 vCPUs (AMD EPYC).", "BoltzTraP2, band interpolation and Boltzmann transport, 2 runs (5 atoms, 8 bands): 8 s (100 irreducible k-points) and 8 s (264 irreducible k-points) on 4 vCPUs (AMD EPYC).", "Together these used 16 vCPU-minutes."]}}